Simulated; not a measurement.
{"formula": "RbTaO3", "space_group": "C2/m", "property": "point defect", "of": {"defect": "W on Ta's site", "site": ["Ta", "4i", 0.2604, 0, 0.6959]}, "method": {"name": "r²SCAN supercell at one k-point, searched from several starting structures in PBEsol, relaxed in VASP, given its energies by single points in our DFT code, corrected for its size, and set against HSE06's band edges", "program": "VASP 6.6.1 for the supercells' structures, with our DFT code for their energies, our DFT code for the band edges and the permittivity, and pydefect 0.10.1 for the correction", "known_error": "Twenty donors' levels were 0.15 eV from measured ones on average, but the seven deeper than 0.1 eV were 0.4 off and the worst 1.4; formation energies were 0.5 eV off for Schottky and Frenkel pairs, nearly all in halides, and a like calculation of neutral oxygen vacancies was 0.8 eV off. All those tests but the oxygen vacancies' had VASP's energies for the supercells, and not our DFT code's. The cells weren't relaxed again in our DFT code, which would usually change the energies only slightly. A capture's relaxation and emission peak are more sensitive to that."}, "notes": ["Charges from +1 to −1 were calculated, in a supercell of 60 atoms whose images lie 9.6 Å apart. There, at one mean-value k-point, away from Γ, VASP relaxed eleven defect structures with PBEsol, and then, with r²SCAN, the best at each charge that the defect held. A relaxation stops, often at its first step in the second functional, once it is predicted to gain under 4 meV more in the first or 8 meV in the second, and that gain is counted. One that runs out of steps may have up to 50 meV left. The size correction (after Kumagai and Oba) uses a static permittivity of 8 to 22 by axis. Of two sites it is on the one that is lowest at a charge of +1, by 0.12 eV in PBEsol. Its other charges were started only there, and on another site its levels may differ.", "Where W has a partly filled d or f shell, its levels are less sure, since r²SCAN misplaces such a shell.", "Spin–orbit coupling is left out, though it is strong in the 5d shell of W, so any level or spin that involves that shell is less sure.", "The remaining notes are on the crystal's structure and ground state.", "In a wide-gap oxide of Ti, V, Nb, Ta, Mo or W, the gap in r²SCAN is typically 0 to 15% below the measured edge of absorption, by our tests."], "caution": "Some of these results are doubtful; see the notes after them.", "values": {"host_band_gap_eV": 5.13, "stable_charges": [1, 0, -1], "transition_levels": [{"charges": "+1/0", "above_valence_band_eV": 3.92, "below_conduction_band_eV": 1.22}, {"charges": "0/-1", "above_valence_band_eV": 4.77, "below_conduction_band_eV": 0.36}], "formation_energy_with_fermi_level_at_valence_band_top_eV": {"+1": -3.02, "0": 0.9, "-1": 5.67}, "formation_energy_with_fermi_level_in_mid_gap_eV": -0.45, "growth_for_these_energies": {"favours_the_defect": "most", "chemical_potentials_from_elements_at_0_K_eV": {"W": 0.0, "Ta": -2.54}, "in_equilibrium_with": ["elemental W", "solid Rb₃Ta₅O₁₄ from the Materials Project", "solid Rb₂WO₄ from the Materials Project"]}, "unpaired_electrons": {"+1": 0, "0": 1, "-1": 0}, "capture_of_a_carrier": {"charge_before": 0, "captures": "hole", "zero_phonon_line_eV": 3.91, "relaxation_energy_eV": 0.96, "mean_phonon_energy_meV": 90, "huang_rhys_factor": 10.6, "classical_barrier_to_nonradiative_capture_eV": 2.29, "emission_peak_if_radiative_eV": 2.96, "emission_width_at_300_K_eV": 0.71}}, "structure": {"cell": {"a": 9.614, "b": 8.52, "c": 8.169, "beta": 95.06}, "sites": [["Rb", "4g", 0, 0.234, 0], ["Rb", "4i", 0.3382, 0, 0.2608], ["Ta", "4h", 0, 0.1894, 0.5], ["Ta", "4i", 0.2604, 0, 0.6959], ["O", "4i", 0.1227, 0, 0.448], ["O", "4i", 0.3315, 0, 0.909], ["O", "8j", 0.1135, 0.34, 0.3977], ["O", "8j", 0.1197, 0.1672, 0.7111]], "relaxed_in": "r²SCAN", "starting_structure": "a measured one from the Crystallography Open Database"}, "ground_state": {"method": "r²SCAN", "program": "our DFT code", "energy_above_hull_meV_per_atom": 0, "magnetic_order": "none"}, "notes_on_the_results": {"notes": ["Aligned by the mean electrostatic potential, HSE06's valence-band top lies 0.73 eV below r²SCAN's, and its conduction-band bottom 0.31 eV above r²SCAN's, whose gap is 4.10 eV with the supercell's settings. These values leave out spin–orbit coupling, which narrows the ground state's gap by 0.03 eV. Unless it is said below, a deep level stays put while those edges move, so its depth changes by that edge's shift.", "The formation energies and levels are from single points in our DFT code with r²SCAN, at the same k-point, on the structures that VASP relaxed: the perfect cell's and the defect's at charges of +1, 0 and −1. The elements' energies are our DFT code's too, as the chemical potentials are. The structures, the spins, the orbitals that decide which states count and the relaxation that follows a capture are VASP's. So are r²SCAN's own gap and band edges above, and the energy by which the perfect crystal traps a carrier, which therefore compares only roughly with the energies here.", "At a charge of +1, it has 5 O at 1.77 to 1.95 Å, where Ta had 5 O at 1.81 to 2.02 Å. At a charge of 0, with one unpaired electron and 72% of the atoms' spin on one W, it has 5 O at 1.76 to 1.99 Å, where Ta had 5 O at 1.81 to 2.02 Å. At a charge of −1, it has 5 O at 1.77 to 2.02 Å, where Ta had 5 O at 1.81 to 2.02 Å.", "At a charge of 0 the defect can capture a hole from the valence-band top, which frees 3.91 eV. The atoms then move, by 1.9 amu^½ Å in mass-weighted distance, and give 0.96 eV to phonons, so the emission peaks at 2.96 eV. Of that relaxation, 0.43 eV is the correction for the cell's size, mostly for the ions' polarisation beyond it. The motion and its forces are only those within the cell. By the forces that set off that motion, the phonons' mean energy is 90 meV, and so the Huang–Rhys factor is 11. That makes the band 0.69 eV wide at half its height in the cold, and 0.71 eV at 300 K. The two states' parabolas cross 2.3 eV up, which is the classical barrier to capture without light. Any error in HSE06's gap passes into these energies. Stiff modes rule the phonons' mean energy, so the Huang–Rhys factor is a lower bound. This isn't the light of a transition within W's own d or f shells, which wasn't calculated. The hole is taken from its band's edge, though by this method it first traps itself in this crystal, by 0.85 eV, which would lower the zero-phonon line by as much. In our tests in GaN, this method's emission peaks were 0.15 to 0.9 eV too low.", "O₂ is taken as no richer than at 1000 K and 1 bar, and all else is at 0 K. With the Fermi level less than 3.02 eV above the valence-band top its energy is below zero, so it would form until it had pushed the Fermi level back.", "By this method, the last electron at a charge of −1 is bound hardly more deeply, if at all, than one that traps itself in the perfect crystal, which gains 0.36 eV with its self-interaction avoided. So it may belong or pass to the host, and that charge may not be stable. Each charge's spin was chosen at a k-point that splits degenerate levels, and in PBEsol unless another came close there, so a higher one may be the true one. Only the nearest neighbours are listed, so longer bonds may be left out. In such a compound of Ta, HSE06's gap may be too wide as well as too narrow, and the levels' depths err with it. The edges' error also passes into the formation energies of charged states, and of those with a shallow or localised carrier."]}, "run_times": {"this_property": ["Our DFT code, r²SCAN single point (20 atoms, 32 k-points): 14 s on 4 vCPUs (Intel Xeon 6975P-C).", "Our DFT code, HSE06 single point with band energies (20 atoms, 18 k-points, bands at 4 k-points): 80 s on 16 vCPUs (AMD EPYC).", "Our DFT code, r²SCAN single point with band energies (20 atoms, 75 k-points, bands at 4 k-points): 17 s on 4 vCPUs (Intel Xeon Platinum 8488C).", "Our DFT code, r²SCAN DFPT Γ-point phonons, permittivity and Born charges with their ground state (20 atoms, 32 k-points, further k-points of its own for the field's response): 31 s on 16 vCPUs (AMD EPYC).", "pydefect, finite-size charge corrections, 13 runs: 2 to 4 s each on 4 vCPUs (AMD EPYC), summing to 37 s.", "Our DFT code, r²SCAN single point, 4 runs (60 atoms, 1 k-point): from 36 s to 81 s (spin-polarised) on 4 vCPUs (Intel Xeon), summing to 3.7 min.", "Its runs, timed or not, include those on the perfect crystal, and any on an element, but not those behind its hull of competing phases."]}}